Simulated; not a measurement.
{"formula": "K2FeGe3Se8", "space_group": "P2_1", "property": "formation and cohesive energy", "units": {"formation energy": "eV per atom", "cohesive energy": "eV per atom"}, "notes": ["These energies are for 0 K, without zero-point motion, and without spin–orbit coupling unless their method names it.", "The starting structure is a calculated one from the Materials Project, with 56 atoms in the primitive cell.", "Each ground state has the lowest of a few collinear magnetic orders, which needn't be the real crystal's.", "A method without structure_from relaxed the crystal itself. Its time sums all of its runs on this crystal, with any search of magnetic orders. A method with structure_from starts from that ground state, whose runs its time leaves out, and so does one with relaxed_again_from, which then relaxes the crystal by its own method. Runs on elements and free atoms, which many crystals share, are mostly left out too. Machines differ, so like runs' times can differ severalfold. K-points are counted before symmetry."], "notes_on_several_methods": [{"methods": ["LDA", "PBEsol", "PBE+D3", "rev-vdW-DF2", "vdW-DF-cx", "vdW-DF3-opt2"], "note": "The ground state's runs didn't search the filling of the open d or f shell, so a state of lower energy, perhaps with a gap, may have been missed."}], "caution": "Some of these results are doubtful; see the notes after them.", "calculated": {"the local density approximation": [{"method": "LDA", "program": "our DFT code", "notes": ["Its PAW files were made for PBE, and in tests two programs' LDA formation energies typically differed by 0.01 eV per atom, and by 0.02 in oxides."], "values": {"formation energy": -0.464}, "magnetic_order": "antiferromagnetic", "vCPU_hours": 50, "longest_run": "Our DFT code, LDA single point with band energies (112 atoms, 36 k-points, bands at 57 k-points, spin-polarised): 51 min on 16 vCPUs (Intel Xeon)"}], "GGAs": [{"method": "BLYP", "program": "our DFT code", "caution": "Some of these results are doubtful; see the notes after them.", "values": {"formation energy": -0.569}, "magnetic_order": "ferrimagnetic", "vCPU_hours": 23, "longest_run": "Our DFT code, BLYP relaxation (56 atoms, 16 k-points, spin-polarised, 8 steps): 14 min on 16 vCPUs (Intel Xeon)"}, {"method": "PBE", "program": "VASP 6.6.1", "values": {"formation energy": -0.538}, "magnetic_order": "antiferromagnetic, undecided"}, {"method": "PBE", "program": "our DFT code", "values": {"formation energy": -0.54}, "magnetic_order": "antiferromagnetic", "vCPU_hours": 33, "longest_run": "Our DFT code, PBE single point with band energies (112 atoms, 15 k-points, bands at 27 k-points, spin-polarised): 55 min on 16 vCPUs (Intel Xeon)"}, {"method": "PBEsol", "program": "our DFT code", "values": {"formation energy": -0.495}, "magnetic_order": "antiferromagnetic, undecided", "vCPU_hours": 42, "longest_run": "Our DFT code, PBEsol single point with band energies (112 atoms, 30 k-points, bands at 59 k-points, spin-polarised): 33 min on 16 vCPUs (AMD EPYC)", "notes_on_the_results": {"notes": ["Its formation energy is from bcc K (space group Im-3m), hcp Fe (space group P6_3/mmc, antiferromagnetic in PBEsol, unlike the real metal; PBEsol puts this form 37 meV per atom lower than bcc Fe), Ge (space group Fd-3m) and trigonal Se (space group P3_121)."]}}, {"method": "PBEsol", "program": "VASP 6.6.1", "values": {"formation energy": -0.492}, "magnetic_order": "antiferromagnetic, undecided", "notes_on_the_results": {"notes": ["Its formation energy is from bcc K (space group Im-3m), hcp Fe (space group P6_3/mmc, antiferromagnetic in PBEsol, unlike the real metal; PBEsol puts this form 36 meV per atom lower than bcc Fe), Ge (space group Fd-3m) and trigonal Se (space group P3_121)."]}}, {"method": "revPBE", "program": "our DFT code", "caution": "Some of these results are doubtful; see the notes after them.", "values": {"formation energy": -0.535}, "magnetic_order": "ferrimagnetic", "vCPU_hours": 23, "longest_run": "Our DFT code, revPBE single point (112 atoms, 18 k-points, spin-polarised): 7.7 min on 16 vCPUs (AMD EPYC)"}, {"method": "RPBE", "program": "our DFT code", "caution": "Some of these results are doubtful; see the notes after them.", "values": {"formation energy": -0.536}, "magnetic_order": "ferrimagnetic", "vCPU_hours": 23, "longest_run": "Our DFT code, RPBE relaxation (56 atoms, 16 k-points, spin-polarised, 8 steps): 11 min on 16 vCPUs (AMD EPYC)"}], "GGAs with dispersion forces": [{"method": "PBE+D3", "program": "our DFT code", "caution": "Some of these results are doubtful; see the notes after them.", "values": {"formation energy": -0.526}, "magnetic_order": "antiferromagnetic, undecided", "vCPU_hours": 32, "longest_run": "Our DFT code, PBE+D3 single point with band energies (56 atoms, 60 k-points, bands at 106 k-points, spin-polarised): 12 min on 16 vCPUs (AMD EPYC)"}, {"method": "rev-vdW-DF2", "program": "VASP 6.6.1", "values": {"formation energy": -0.504}, "magnetic_order": "antiferromagnetic, undecided"}, {"method": "vdW-DF-cx", "program": "VASP 6.6.1", "values": {"formation energy": -0.499}, "magnetic_order": "antiferromagnetic, undecided"}, {"method": "vdW-DF3-opt2", "program": "VASP 6.6.1", "values": {"formation energy": -0.497}, "magnetic_order": "antiferromagnetic, undecided"}], "meta-GGAs": [{"method": "LAK", "program": "VASP 6.6.1", "values": {"formation energy": -0.646}, "magnetic_order": "ferrimagnetic, undecided"}, {"method": "MS2", "program": "VASP 6.6.1", "values": {"formation energy": -0.595}, "magnetic_order": "ferrimagnetic, undecided"}, {"method": "r²SCAN", "program": "our DFT code", "values": {"formation energy": -0.658, "cohesive energy": 3.39}, "magnetic_order": "antiferromagnetic", "vCPU_hours": 35, "longest_run": "Our DFT code, r²SCAN single point with band energies (112 atoms, 18 k-points, bands at 41 k-points, spin-polarised): 23 min on 16 vCPUs (AMD EPYC)"}, {"method": "r²SCAN", "program": "VASP 6.6.1", "values": {"formation energy": -0.657, "cohesive energy": 3.39}, "magnetic_order": "ferrimagnetic, undecided"}, {"method": "r²SCAN+D3", "program": "our DFT code", "caution": "Some of these results are doubtful; see the notes after them.", "values": {"formation energy": -0.655}, "magnetic_order": "antiferromagnetic", "vCPU_hours": 33, "longest_run": "Our DFT code, r²SCAN+D3 single point with band energies (112 atoms, 18 k-points, bands at 42 k-points, spin-polarised): 24 min on 16 vCPUs (AMD EPYC)"}, {"method": "r²SCAN+D4", "program": "our DFT code", "values": {"formation energy": -0.649}, "magnetic_order": "antiferromagnetic", "vCPU_hours": 29, "longest_run": "Our DFT code, r²SCAN+D4 single point with band energies (112 atoms, 18 k-points, bands at 42 k-points, spin-polarised): 21 min on 16 vCPUs (AMD EPYC)"}, {"method": "r²SCAN+rVV10", "program": "our DFT code", "values": {"formation energy": -0.64, "cohesive energy": 3.54}, "magnetic_order": "antiferromagnetic", "vCPU_hours": 34, "longest_run": "Our DFT code, r²SCAN+rVV10 single point with band energies (112 atoms, 18 k-points, bands at 42 k-points, spin-polarised): 25 min on 16 vCPUs (AMD EPYC)"}], "hybrid functionals": [{"method": "B3LYP", "program": "our DFT code", "caution": "Some of these results are doubtful; see the notes after them.", "values": {"formation energy": -0.704}, "magnetic_order": "ferrimagnetic, undecided", "vCPU_hours": 147, "longest_run": "Our DFT code, B3LYP single point (56 atoms, 2 k-points, spin-polarised): 1.9 h on 32 vCPUs (Intel Xeon)"}, {"method": "HSE06", "program": "our DFT code", "values": {"formation energy": -0.695}, "magnetic_order": "ferrimagnetic, undecided", "vCPU_hours": 159, "longest_run": "Our DFT code, HSE06 single point (56 atoms, 2 k-points, spin-polarised): 2.1 h on 32 vCPUs (Intel Xeon)"}, {"method": "HSE06+D3", "program": "our DFT code", "caution": "Some of these results are doubtful; see the notes after them.", "values": {"formation energy": -0.699}, "magnetic_order": "ferrimagnetic, undecided", "vCPU_hours": 134, "longest_run": "Our DFT code, HSE06+D3 single point (56 atoms, 2 k-points, spin-polarised): 89 min on 32 vCPUs (Intel Xeon)"}, {"method": "HSEsol", "program": "our DFT code", "values": {"formation energy": -0.674}, "magnetic_order": "ferrimagnetic, undecided", "vCPU_hours": 1244, "longest_run": "Our DFT code, HSEsol single point with band energies, unfinished (56 atoms, 4 k-points, bands at 1 k-point, spin-polarised): 10 h on 32 vCPUs (AMD EPYC)"}, {"method": "PBE0", "program": "our DFT code", "values": {"formation energy": -0.702}, "magnetic_order": "ferrimagnetic, undecided", "vCPU_hours": 131, "longest_run": "Our DFT code, PBE0 single point (56 atoms, 2 k-points, spin-polarised): 83 min on 32 vCPUs (Intel Xeon)"}, {"method": "r²SCAN0", "program": "our DFT code", "values": {"formation energy": -0.774}, "magnetic_order": "ferrimagnetic, undecided", "vCPU_hours": 97, "longest_run": "Our DFT code, r²SCAN0 single point (56 atoms, 2 k-points, spin-polarised): 45 min on 32 vCPUs (AMD EPYC)"}, {"method": "r²SCANh", "program": "our DFT code", "values": {"formation energy": -0.705}, "magnetic_order": "ferrimagnetic, undecided", "vCPU_hours": 92, "longest_run": "Our DFT code, r²SCANh single point (56 atoms, 2 k-points, spin-polarised): 52 min on 32 vCPUs (Intel Xeon)"}]}, "without_a_value": [{"methods": ["AM05 in VASP", "BEEF-vdW in VASP", "vdW-DF2 in VASP", "optB88-vdW in VASP", "r²SCAN in ABINIT", "revTPSS in VASP", "r²SCAN-L in VASP"], "why": "It gave no result. It was stopped before it finished."}, {"methods": ["optB86b-vdW in VASP"], "why": "It ran, and gave no value of this that we count. Its report says: Elemental Fe couldn't be calculated in optB86b-vdW, so there is no formation energy."}, {"methods": ["rVV10 in VASP"], "why": "It gave no result. The electrons settled in another state when the bands were calculated."}, {"methods": ["PBE+U in our DFT code"], "why": "It ran, and gave no value of this that we count."}, {"methods": ["OFR2 in VASP"], "why": "Our set-up doesn't run it."}, {"methods": ["SCAN in VASP"], "why": "Our set-up doesn't run it."}], "notes_on_the_results": {"notes_on_several_methods": [{"methods": ["BLYP", "revPBE", "RPBE", "B3LYP"], "note": "Its relaxation moved far from the starting structure, so its bonding may differ from the real crystal's."}, {"methods": ["PBE+D3", "revPBE+D3", "r²SCAN+D3", "HSE06+D3"], "note": "D3's coefficients change steeply with this crystal's size, which may have given it a false cell, energy, modulus or magnetic order."}]}}